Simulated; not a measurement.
{"property": "XPS core-level shifts at a defect", "host": "α-Al₂O₃", "formula": "Al2O3", "space_group": "R-3c", "defect": "Cl on a site of O next to Cl on a site of O", "symbol": "Cl_O–Cl_O(+2)", "charge": 2, "series": ["Core-level shifts of Cl in α-Al₂O₃", "Core-level shifts of the host's atoms around a guest on a site of O next to Cl on a site of O in α-Al₂O₃"], "method": "Every value is calculated by DFT, and not measured, in the plane-wave PAW program VASP 6.6.1. The cell has 190 sites, on a lattice from r²SCAN in our DFT code, with one mean-value k-point, a cutoff of 410 eV and the PAW files Al_GW, Cl_GW and O. The start is the lowest state of this charge in an earlier search of many sites, shapes and spins, in r²SCAN and HSE06. Its relaxation is in the meta-GGA r²SCAN, as a closed shell. That state's bonds, charges and core levels are used to choose at most three atoms, within 5.5 Å of the defect. On that structure, r²SCAN, the screened hybrid HSE06 and the GGA PBEsol give each one's binding energy as the difference of two total energies (ΔSCF), without and with a whole core hole. Its electron leaves the cell, the valence electrons relax, and the atoms and the other core electrons are held. The hole has no spin, and there is no spin–orbit coupling. Such an energy holds a constant of the PAW file, so only its shift is given, from a reference in the same supercell. Our own code aligns each cell with the perfect one by its far atoms' core levels, and takes out the potential of a charged defect's images, as Kumagai and Oba's point charges (Phys. Rev. B 89, 195205) in the crystal's calculated static permittivity. Bader charges are from critic2, with the smooth valence density summed in the whole density's basins, so they can differ from all-electron ones. The warm-ups start from neutral atoms' density, which in a charged cell draws a harmless warning from VASP's mixer (BRMIX).", "definitions": "A positive shift is to a higher binding energy. It's that between two peaks of one sample, with one Fermi level, in the limit of few defects. A defect that moves the Fermi level also moves all the peaks together, which isn't counted. A charged defect's own potential is counted, with no screening by free carriers or by a nearby defect of the other sign. The initial-state part is from the Kohn–Sham core level in the ground state, and the screening part is the rest, which is negative where the electrons screen the hole better than at the reference. The final state is the one that an SCF with a closed shell reached, and there are no satellites, widths or intensities. Few atoms lie beside a dilute defect, so a shift doesn't show that its peak could be seen. A small v is a vacancy.", "lab_check": "This method missed its lab check, whose mark was a mean miss of 25%. On 36 shifts of a host's atom with one or two known bonds changed, r²SCAN's mean miss was 0.63 eV, or 56% of the measured shifts' mean size (59% in HSE06 and 52% in PBEsol). Of the 34 that were measured at 0.3 eV or more, it gave 33 the right sign and 1 almost no shift, but it gave the smaller shift of Si–H in silicon the wrong sign. All are lines of O, C, Si, Ge or As, so no metal's line was checked, and none was measured at a lone defect in a bulk crystal. They are of the same bond at a surface, at an interface or in a film, where its strain, screening and charge differ. Our shift was too large in 13 of the 14 where our defect was charged (mostly O–H), and too small in 15 of the 22 where it was neutral. On 6 shifts between two forms of a guest, mostly in heavily doped or implanted samples, r²SCAN's mean miss was 2.55 eV (89%), with every sign right. Most of that miss is from two shifts in SiO₂ between forms of opposite charge, which it made about 2.5 times too large.", "known_error": "In our tests in r²SCAN, a cell about twice as large moved 35 shifts at 16 charged defects by a mean 0.02 eV (1.5% of their mean size) and at most 0.08, and 12 shifts at 6 neutral ones by a mean 0.04 eV (6%) and at most 0.15, at a deep defect in silicon. A cutoff of 600 eV with harder PAW files for the light elements moved 20 shifts by a mean 0.01 eV (0.7%). Like atoms' core levels in the perfect cells differ by up to 0.04 eV, and mostly by under 0.01, so a shift of under 0.1 eV means little. Searching 61 defects again, with three times the random moves, found a lower state at 7 of their 183 stable charges (4%).", "notes": ["In our tests on a few gas molecules, the frozen core of this PAW file for Al put two Al 2p shifts a mean 0.15 eV (12%) off all-electron ΔSCF's in PySCF."], "lines": [{"line": "Cl 2p", "atom": "Cl2", "which": "the defect's own Cl", "neighbours_in_r²SCAN": "3 Al at 2.11 to 2.29 Å, 1 Cl at 2.65 Å and 4 O at 2.67 to 2.72 Å", "Bader_charge_in_r²SCAN_e": -0.86, "against": "the line of Cl_O(+1) in the same crystal", "shift_eV": {"r²SCAN": -0.67, "HSE06": -0.67, "PBEsol": -0.61}, "agreement_between_methods": "The three methods agree on the sign. They span 0.06 eV, or 9% of their mean size.", "parts_in_r²SCAN_eV": {"initial_state": -0.65, "screening": -0.02}, "alignment_and_images_included_in_r²SCAN_eV": 0.36, "reference_sites_in_r²SCAN": [{"neighbours": "4 Al at 2.13 to 2.26 Å and 8 O at 2.66 to 2.76 Å", "Bader_charge_e": -0.91}]}, {"line": "Al 2p", "atom": "Al15", "which": "the Al whose bonds the defect changes most, or one of several such, which is on or near a site of its own, 2.3 Å from the nearest part of the defect", "neighbours_in_r²SCAN": "4 O at 1.79 to 1.94 Å and 2 Cl at 2.27 to 2.29 Å", "Bader_charge_in_r²SCAN_e": 2.49, "against": "the line of Al in the perfect crystal", "shift_eV": {"r²SCAN": 0.64, "HSE06": 0.65, "PBEsol": 0.62}, "agreement_between_methods": "The three methods agree on the sign. They span 0.03 eV, or 5% of their mean size.", "parts_in_r²SCAN_eV": {"initial_state": 0.76, "screening": -0.12}, "alignment_and_images_included_in_r²SCAN_eV": 0.77, "reference_sites_in_r²SCAN": [{"neighbours": "6 O at 1.86 to 1.97 Å", "Bader_charge_e": 2.51}]}, {"line": "O 1s", "atom": "O14", "which": "the O whose bonds the defect changes most, or one of several such, which is on or near a site of its own, 2.2 Å from the nearest part of the defect", "neighbours_in_r²SCAN": "3 Al at 1.78 to 1.90 Å", "Bader_charge_in_r²SCAN_e": -1.63, "against": "the line of O in the perfect crystal", "shift_eV": {"r²SCAN": -0.44, "HSE06": -0.43, "PBEsol": -0.4}, "agreement_between_methods": "The three methods agree on the sign. They span 0.04 eV, or 9% of their mean size.", "parts_in_r²SCAN_eV": {"initial_state": -0.43, "screening": -0.01}, "alignment_and_images_included_in_r²SCAN_eV": 0.77, "reference_sites_in_r²SCAN": [{"neighbours": "4 Al at 1.86 to 1.97 Å", "Bader_charge_e": -1.67}]}], "structure_in_r²SCAN": {"shape": "One Al lies between the sites, with 6 O at 1.80 to 2.12 Å. One Cl lies on a 4-fold site of O, with 3 Al at 2.11 to 2.29 Å, 1 Cl at 2.65 Å and 4 O at 2.67 to 2.72 Å. One Cl lies on a 4-fold site of O, with 3 Al at 2.12 to 2.27 Å, 4 O at 2.64 to 2.75 Å and 1 Cl at 2.65 Å. A 6-fold site of Al is empty, 1.50 Å from the Al, 1.93 Å from the Cl and 1.97 Å from the Cl.", "largest_force_eV_per_Å": 0.01, "triplet_above_the_closed_shell_at_this_structure_and_k_point_eV": 7.33, "nearest_and_most_shifted_atoms": {"columns": "atom, x, y and z (Å from the defect's middle), Bader charge (e), and initial-state shift (eV; Al 2p, Cl 2p and O 1s) from its own site in the perfect crystal, or for one of the defect's own atoms from its reference", "rows": ["Al1 0.354 -0.048 -1.739 +2.50 +1.29", "Cl2 -0.394 -1.294 0.990 -0.86 -0.65", "Cl3 -0.320 1.359 0.989 -0.86 -0.65", "O4 1.279 1.379 -1.147 -1.67 +0.88", "O5 1.136 -1.580 -1.184 -1.66 +0.83", "O6 -1.377 0.082 -1.199 -1.66 +0.92", "O7 -0.469 -1.305 -3.163 -1.69 +1.35", "O8 1.880 -0.095 -3.149 -1.69 +1.22", "Al9 0.471 -3.002 0.109 +2.49 +0.72", "O10 -0.345 1.345 -3.171 -1.69 +1.31", "Al11 0.459 3.002 2.074 +2.49 +0.59", "Al12 -2.240 -1.410 2.045 +2.49 +0.72", "Al13 -2.264 1.373 0.111 +2.50 +0.86", "O14 1.926 0.007 1.305 -1.63 -0.43", "Al15 0.545 0.022 2.609 +2.49 +0.76", "Al16 0.365 -0.016 -4.282 +2.50 +0.73", "O17 1.160 -4.100 -1.140 -1.67 +0.90", "O18 -3.569 1.325 -1.136 -1.67 +0.91"]}, "references": {"Cl_O(+1)": "One Cl lies on a 4-fold site of O, with 4 Al at 2.13 to 2.26 Å and 8 O at 2.66 to 2.76 Å."}, "primitive_cell_Å": ["-4.7596 0.0000 0.0000", "2.3798 -4.1219 0.0000", "-2.3798 1.3740 4.3321"], "supercell_matrix": [[-2, -3, -1], [0, 2, -1], [3, 0, -1]], "nearest_image_Å": 12.7}, "run_times": ["r²SCAN relaxation in VASP, with core levels and a triplet's single point, 2 runs (190 atoms): 510 to 736 s each on 16 vCPUs (AMD EPYC).", "r²SCAN relaxation of the perfect cell in VASP, with core levels and Bader charges (190 atoms): 284 s on 16 vCPUs (AMD EPYC).", "r²SCAN single point in VASP, and its Bader charges in critic2, 3 runs (190 atoms): 226 to 329 s each on 16 vCPUs (AMD EPYC, Intel Xeon).", "r²SCAN single points without a core hole and with each, in VASP, from a semilocal warm-up, 4 runs (190 atoms): 305 to 527 s each on 16 vCPUs (AMD EPYC).", "HSE06 single point without a core hole, in VASP, from a semilocal warm-up, 3 runs (190 atoms): 737 to 1,048 s each on 16 vCPUs (AMD EPYC, Intel Xeon).", "HSE06 single point with a core hole, in VASP, from a semilocal warm-up, 6 runs (190 atoms): 811 to 1,133 s each on 16 vCPUs (AMD EPYC, Intel Xeon).", "PBEsol single points without a core hole and with each, in VASP, from a semilocal warm-up, 4 runs (190 atoms): 177 to 357 s each on 16 vCPUs (AMD EPYC, Intel Xeon).", "PBEsol single point without a core hole, in VASP, from a semilocal warm-up (190 atoms): 63 s on 16 vCPUs (Intel Xeon)."]}